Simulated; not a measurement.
{"formula": "CdO", "space_group": "R3m", "property": "refractive index and optical absorption", "method": {"name": "r²SCAN by independent particles, moved to HSE06's gap, without excitons, local fields, phonons or spin–orbit coupling", "program": "dft"}, "notes": ["Optical spectrum by independent particles, in the DFT code with r²SCAN, without excitons, local fields, phonons or spin–orbit coupling. Every transition is moved up by 0.93 eV, which makes the least direct gap 1.06 eV, as in HSE06. That is also its band gap.", "The remaining notes are on the crystal's structure and ground state.", "The gap of an oxide of Zn, Cd, In or tetravalent Sn in r²SCAN is often half the real one."], "caution": "Some of these results are doubtful; see the notes after them.", "structure": {"cell": {"a": 3.618, "c": 25.872}, "sites": [["Cd", "3a", 0, 0, 0], ["Cd", "3a", 0, 0, 0.2219], ["Cd", "3a", 0, 0, 0.4441], ["O", "3a", 0, 0, 0.0852], ["O", "3a", 0, 0, 0.3075], ["O", "3a", 0, 0, 0.5293]], "relaxed_in": "r²SCAN", "starting_structure": "a calculated one from the Alexandria database"}, "values": {"refractive_index_at_589_nm": null, "onset_of_direct_absorption_at_1_per_μm_eV": null}, "ground_state": {"method": "r²SCAN", "program": "dft", "energy_above_hull_meV_per_atom": 84, "magnetic_order": "none"}, "notes_on_the_results": {"notes": ["The unshifted direct gap is under 0.15 eV. The dipoles grow as one over that gap, and a shift doesn't shrink them, so the absorption near the edge can be far too high. So none of the figures in these notes is given as a value.", "The transition across r²SCAN's least direct gap, at Γ, is allowed: its Kane energy 2|p|²/m is 2.68 eV, as a mean over polarisations (4.0 across c and 0.00 along c). That is summed over the 2 transitions within about 0.03 eV of the lowest. Another strong one lies only 0.08 eV higher, and isn't counted.", "Averaged over polarisations, absorption reaches 1 per μm (10⁴ cm⁻¹) at 1.06 eV, which is at the band gap of 1.06 eV, and 10 per μm at 1.52 eV. At 589 nm (2.10 eV) it is 13 per μm.", "The polarisations' onsets lie close together: their spread, from where one reaches 1 per μm to where all do, is 0.07 eV.", "Up to 8 eV, the mean ε₂ has peaks of 3.1 at 1.4 eV and 2.4 at 6.7 eV.", "With the ions held, the mean permittivity is 5.59 in the static limit, for a long-wave index of 2.36 and a birefringence of 0.058. At 589 nm the mean refractive index is 2.11 (2.09 across c and 2.16 along c), with a birefringence of 0.067. That photon's energy lies above the direct gap, so the index there is the real part of a complex one, and can change fast with the wavelength. The mean index doesn't rise from 656 nm to 486, where it is 2.19 and 2.00, so it has no Abbe number.", "Sunlight (AM1.5G) offers 45.4 mA/cm² above the band gap of 1.06 eV, of which a film 500 nm thick on a mirror, with no reflection at its front, absorbs 45.2. With only the radiative loss of a perfect absorber with that gap, the film's efficiency would be 31.8%.", "The shift exceeds the gap that it corrects, so the strength of the absorption near the edge is uncertain.", "The remaining notes are on the crystal's structure and ground state.", "The crystal lies 84 meV per atom above another structure of this formula, a measured one (COD 9006671) in space group Fm-3m."], "on_the_method": {"known_error": "Our tests don't cover a spectrum that fails its checks."}}, "run_times": {"this_property": ["HSE06 single point (6 atoms, 200 k-points): 15 s on 16 vCPUs (AMD EPYC).", "r²SCAN single point with independent-particle optics, 2 runs (6 atoms, 432 k-points): 16 s (1 k-point for the optics, 8 empty bands) and 6.6 min (21 empty bands) on 4 vCPUs (AMD EPYC).", "Together these used 31 vCPU-minutes."]}}